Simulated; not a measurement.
{"formula": "Rb2ZnP2Se6", "space_group": "P-1", "property": "dielectric response", "method": {"name": "r²SCAN perturbation theory for the field, and r²SCAN+rVV10 finite displacements for the vibrations, at 0 K", "program": "dft", "known_error": "In our tests against measurements, in r²SCAN, electronic permittivities of main-group and closed-shell compounds were typically 4% too high (65 crystals), and static ones under 20 were 4% off (85, mostly measured at room temperature)."}, "notes": ["The indices and the reflectance, at normal incidence, hold well below the gap and above the vibrations, and the polarisability is by Clausius and Mossotti's relation. A single permittivity is a mean over directions, and the single index and the reflectance follow from the mean electronic permittivity. The principal indices are listed lowest first, and the birefringence is their spread.", "Tensors have x along a and y in the plane of a and b, and a Born tensor is that of the atom at its site's listed position, with a row for each direction of the field. An element's sites are numbered in the structure's order.", "The listed frequencies are harmonic, at Γ and transverse, with each degenerate set given once. Stability away from Γ wasn't calculated.", "The remaining notes are on the crystal's structure and ground state.", "The gap in r²SCAN+rVV10 is typically 20 to 30% too narrow, by our tests."], "values": {"static_permittivity": 7.52, "electronic_permittivity": 4.97, "ionic_permittivity": 2.55, "refractive_index": 2.23, "principal_refractive_indices": [2.096, 2.175, 2.406], "birefringence": 0.31, "reflectance_below_the_gap": 0.145, "electronic_polarisability_Å3_per_formula_unit": 42.6, "static_permittivity_tensor": [[6.82, -0.39, -0.22], [-0.39, 7.31, -0.58], [-0.22, -0.58, 8.44]], "electronic_permittivity_tensor": [[4.5, -0.1, -0.2], [-0.1, 4.71, -0.27], [-0.2, -0.27, 5.7]], "born_charges_e": [{"site": "Rb1", "mean": 1.29, "tensor": [[1.48, 0.03, 0.05], [0.01, 1.25, -0.02], [0.05, 0.05, 1.13]]}, {"site": "Rb2", "mean": 1.26, "tensor": [[1.31, 0.03, 0], [-0.04, 1.33, 0.08], [-0.02, 0.11, 1.14]]}, {"site": "Zn", "mean": 1.73, "tensor": [[1.08, 0.03, -0.19], [0.03, 1.29, -0.59], [0.03, -0.15, 2.81]]}, {"site": "P1", "mean": 1.81, "tensor": [[0.85, -0.4, -0.16], [-0.65, 2.16, -0.08], [-0.29, 0.15, 2.42]]}, {"site": "P2", "mean": 1.67, "tensor": [[1.84, 0.25, 0.02], [0.18, 0.79, -0.45], [0.11, -0.55, 2.38]]}, {"site": "Se1", "mean": -1.24, "tensor": [[-1.52, -0.17, -0.29], [-0.13, -0.91, 0.19], [-0.48, 0.12, -1.3]]}, {"site": "Se2", "mean": -1.41, "tensor": [[-1.19, 0.16, -0.22], [0.19, -1.24, 0.74], [-0.15, 0.61, -1.8]]}, {"site": "Se3", "mean": -1.22, "tensor": [[-1.08, -0.13, 0.2], [-0.03, -0.72, 0.08], [-0.01, -0.08, -1.86]]}, {"site": "Se4", "mean": -1.35, "tensor": [[-0.81, 0.23, 0.09], [0.36, -1.93, -0.54], [0.29, -0.86, -1.3]]}, {"site": "Se5", "mean": -1.23, "tensor": [[-0.68, 0.02, 0.06], [0, -1.04, 0.24], [0.01, 0.15, -1.97]]}, {"site": "Se6", "mean": -1.3, "tensor": [[-1.28, -0.05, 0.43], [0.08, -0.99, 0.35], [0.48, 0.44, -1.65]]}], "infrared_active_frequencies_cm-1": [35, 41, 52, 58, 59, 66, 68, 71, 73, 80, 82, 88, 91, 105, 108, 114, 137, 152, 158, 164, 175, 191, 195, 216, 305, 316, 435, 453, 468, 486], "permittivity_that_each_adds": [0.07, 0.0, 0.24, 0.12, 0.26, 0.15, 0.1, 0.1, 0.17, 0.12, 0.3, 0.02, 0.02, 0.06, 0.05, 0.08, 0.01, 0.01, 0.01, 0.01, 0.0, 0.29, 0.1, 0.01, 0.04, 0.0, 0.1, 0.02, 0.05, 0.06], "other_optical_frequencies_cm-1": [31, 44, 49, 50, 54, 57, 58, 60, 69, 74, 79, 80, 99, 102, 112, 116, 119, 142, 145, 155, 161, 170, 177, 199, 210, 220, 223, 431, 440, 447, 455, 490, 507], "highest_polar_longitudinal_frequency_cm-1": 496}, "structure": {"cell": {"a": 7.59, "b": 7.443, "c": 12.711, "alpha": 105.68, "beta": 96.37, "gamma": 111.12}, "sites": [["Rb", "2i", 0.0888, 0.2364, 0.4076], ["Rb", "2i", 0.2035, 0.401, 0.1043], ["Zn", "2i", 0.4478, 0.0215, 0.7501], ["P", "2i", 0.3449, 0.8793, 0.9704], ["P", "2i", 0.4138, 0.829, 0.4592], ["Se", "2i", 0.1247, 0.7453, 0.3662], ["Se", "2i", 0.2074, 0.0103, 0.8663], ["Se", "2i", 0.2389, 0.8974, 0.1267], ["Se", "2i", 0.3244, 0.5832, 0.8806], ["Se", "2i", 0.4194, 0.7101, 0.6007], ["Se", "2i", 0.4062, 0.2553, 0.6539]], "relaxed_in": "r²SCAN+rVV10", "starting_structure": "a calculated one from the Materials Cloud three-dimensional crystals database, as copied in the data set Massive Atomic Diversity"}, "ground_state": {"method": "r²SCAN+rVV10", "program": "dft", "energy_above_hull_meV_per_atom": 0, "magnetic_order": "none"}, "notes_on_the_results": {"notes": ["Of the 2.55 that the ions add to the mean permittivity, 0.30 comes from the vibration at 82 cm⁻¹ (kinetic energy 58% Rb and 38% Se), 0.29 from that at 191 cm⁻¹ (54% Se and 42% Zn) and 0.26 from that at 59 cm⁻¹ (45% Rb and 45% Se). The lowest vibration that adds 0.1 or more is at 52 cm⁻¹ (54% Rb and 36% Se), and adds 0.24. The polar vibrations' mean frequency, weighted by what each adds and taken over inverse squares, is 79 cm⁻¹. That leaves out those under 52 cm⁻¹, which together add only 0.07.", "The lowest optical vibration's kinetic energy is 75% Se and 17% Rb, and the highest one's 86% P and 14% Se.", "The structure's symmetry forbids piezoelectricity."]}, "run_times": {"this_property": ["r²SCAN+rVV10 finite-difference Γ-point phonons with their ground state (22 atoms, 32 k-points): 22 min on 16 vCPUs (Intel Xeon).", "r²SCAN DFPT permittivity and Born charges with their ground state (22 atoms, 32 k-points, further k-points of its own for the field's response): 93 s on 16 vCPUs (Intel Xeon).", "Together these used 6.3 vCPU-hours."]}}